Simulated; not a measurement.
{"step": "Ta(NH)Br3* → TaBr3* + NH*", "face": "ε-TaN(10-11)", "about": "Part of a network of reactions for the thermal atomic layer deposition of TaN on itself. The slab was cut from the crystal at rev-vdW-DF2's lattice (a = 5.210, c = 2.913 Å), and is 9.2 Å thick, with its lowest 58% of atoms held and N outermost. In rev-vdW-DF2 it had the lowest surface energy of 12 endings with the film's own formula, of 4 low-index faces that aren't polar, each in its smallest cell. In rev-vdW-DF2's tests of this slab with Cl, CO and an adatom, a finer k-mesh than the energies' moved an energy of adsorption by up to 0.02 eV (0.7%), a wider cell (where the site was the same) by 0.006 eV (0.3%), and more held layers by 0.03 eV (1.1%), where the percentages are of those energies' mean size. Vibrations are taken on a rigid slab, so by the reduced mass the stretch of a bond to one of its N, other than H's, can be a quarter or more too low. The film is taken to be this form of the crystal, though it may grow in another, or be amorphous.", "method": "Plane-wave PAW DFT in our DFT code. rev-vdW-DF2 made the structures and vibrations, from starts that learned potentials proposed, and r²SCAN+rVV10, optB88-vdW and RPBE are single points on those structures. optB88-vdW is close kin to rev-vdW-DF2, so their agreement shows little, and RPBE has no dispersion, so it binds large fragments too weakly. A star marks what is adsorbed. Each fragment is alone in its cell on a clean face, where a film that grows is crowded and rough. Energies are electronic, with no zero-point energy unless they say so. The slab is Ta48N48, with its lowest 56 atoms held, in a cell of 1.12 nm² by 25 Å, with a dipole correction. Its k-mesh is 2×2 shifted for structures and 3×3 shifted for energies, which are extrapolated from a Gaussian smearing of 0.2 eV. Each energy had a search for lower electronic states. rev-vdW-DF2's also tested for a magnet, and the other methods have spin only where it found one. Wavenumbers are with the slab held still, so by the reduced mass the stretch of a bond to one of its atoms is too low, by up to about half where that atom is much the lighter. Reactants and products are each at their lowest found, and apart, from runs that aren't among those timed here. Atoms count as bonded within 1.22 times the sum of their covalent radii plus 0.1 Å, and hollows of different stacking aren't told apart.", "search": "The learned potential PET-MAD began 18 scans and 40 guesses with the bonds half made, and refined the lowest, which it also tried at 24 other places. Another learned potential climbed from 32 copies of the lowest tops. DFT tried 2 of the lowest paths, and a lower one may exist. Moves between sites and conformers are taken to be faster than the step. One calculator jumped between all these structures, which is the likely cause of any warning on its trajectory's energy.", "known_errors": ["Against 15 barriers of small molecules on Ru, Rh, Ir and NiAl, derived from measurements (three are those of functionals that match molecular beams, one of them RPBE), the mean absolute error was 0.41 eV (46% of the mean size) in rev-vdW-DF2, 0.50 (55%) in r²SCAN+rVV10, 0.35 (39%) in optB88-vdW and 0.16 (18%) in RPBE. On average rev-vdW-DF2 put the 7 from the gas 0.56 eV (77%) too low, the 5 splittings on the surface 0.29 eV (31%) too low and the 3 recombinations 0.28 eV (22%) too high. In rev-vdW-DF2, 29 differences between them of over 0.2 eV (0.87 on average) were 58% off, and 86% had the right sign. So rev-vdW-DF2 missed our pass mark (0.2 eV and 25%, with differences under 50% off and 85% right in sign). RPBE met it. Trends between faces are barely tested. No measured case had a halogen, a precursor or a large ligand, or was on Mo or a silicide.", "In all 26 whole reactions that were checked against tabulated enthalpies (of metal halides, carbonyls and RuO₄), all four methods put the way from the gaseous precursor to the film too far uphill, by a mean 1.6 to 1.9 eV a molecule (47% to 57% of the mean size). Their spread doesn't show this error, and how it's shared among the steps is unknown.", "A random 162 steps were searched again on PET-MAD alone, about three times as hard and from another seed. In rev-vdW-DF2 its top was over 0.1 eV lower (about 14% of a typical barrier) in 24, and that much higher in 11. Only 10 of the lower ones were converged saddles that lead to the products, and those were at most 0.5 eV lower.", "As a test of the program alone, VASP made r²SCAN+rVV10 single points on the same structures for 1099 steps of smaller fragments without spin. Its barriers differed from our DFT code's by a mean 0.004 eV (0.6% of their mean size), and by at most 0.03."], "outcome": "The top is a saddle that was converged on DFT's forces, with a negative curvature along its mode. DFT relaxations from its two sides gave the structures before and after it. Those could stop at 0.05 eV/Å, so either may be a shelf and no true minimum.", "top_above_the_reactants_eV": {"rev-vdW-DF2": 0.6, "r²SCAN+rVV10": 0.59, "optB88-vdW": 0.53, "RPBE": 0.4, "range": "0.20 eV, 38% of their mean size (0.07 eV without RPBE)"}, "reaction_energy_eV": {"rev-vdW-DF2": -0.19, "r²SCAN+rVV10": -0.24, "optB88-vdW": -0.24, "RPBE": -0.19, "range": "0.05 eV, 23% of their mean size (0.05 eV without RPBE)", "signs": "agree"}, "rates": {"about": "By transition-state theory, at kT/h over the highest in free energy of the top and the two sides, with no tunnelling, diffusion or count of equivalent paths. Where two fragments meet, a constant is per site, and is to be multiplied by both coverages. The adsorbate's atoms vibrate harmonically on a rigid slab, with imaginary modes and those under 50 cm⁻¹ raised to that, which understates the entropy of what is loosely bound.", "°C": [200, 300, 400], "forward": {"rev-vdW-DF2_zero_point_change_to_the_top_eV": -0.01, "rev-vdW-DF2_prefactor_over_the_top_at_300_°C_per_s": "3.8e+12", "log10_rate_constant_per_s": {"rev-vdW-DF2": [6.2, 7.4, 8.2], "r²SCAN+rVV10": [6.4, 7.5, 8.2], "optB88-vdW": [7.0, 8.0, 8.7], "RPBE": [8.4, 9.2, 9.7], "range": [2.2, 1.8, 1.5], "range_without_RPBE": [0.8, 0.6, 0.5]}}, "backward": {"rev-vdW-DF2_zero_point_change_to_the_top_eV": -0.01, "rev-vdW-DF2_prefactor_over_the_top_at_300_°C_per_s": "3.2e+12", "log10_rate_constant_per_s": {"rev-vdW-DF2": [4.1, 5.6, 6.6], "r²SCAN+rVV10": [3.7, 5.2, 6.3], "optB88-vdW": [4.4, 5.8, 6.8], "RPBE": [6.3, 7.4, 8.2], "range": [2.6, 2.2, 1.9], "range_without_RPBE": [0.7, 0.6, 0.5]}}}, "in_rev-vdW-DF2": {"apart": {"Ta(NH)Br3*": "Ta to 2 N and 4 Ta; Br to 2 Ta (×2); N to 2 Ta", "TaBr3*": "Ta to 2 N and 5 Ta; Br to 2 Ta; Br to 1 Ta (×2)", "NH*": "N to 3 Ta"}, "along_the_path": {"before": {"eV_against_the_top_on_the_structures_mesh": -0.61, "parting_Ta1–N5_Å": 2.09, "bonded": "Ta to 2 N and 4 Ta; Br to 2 Ta (×2); N to 2 Ta"}, "top": {"eV_against_the_top_on_the_structures_mesh": 0.0, "parting_Ta1–N5_Å": 3.3, "bonded": "Ta to 2 N and 4 Ta; Br to 1 Ta (×2); N to 3 Ta"}, "after": {"eV_against_the_top_on_the_structures_mesh": -0.02, "parting_Ta1–N5_Å": 3.56, "bonded": "Ta to 2 N and 4 Ta; Br to 1 Ta (×2); N to 3 Ta"}}, "at_the_top": {"bonds_to_the_slab_Å": {"Ta1–N(s)": [2.0, 2.17], "Ta1–Ta(s)": [2.91, 2.95, 3.02, 3.66], "Br2–Ta(s)": [2.71], "Br3–Ta(s)": [2.79], "N5–Ta(s)": [2.04, 2.2, 2.67]}, "own_bonds_Å": {"Ta1–Br2": 2.61, "Ta1–Br3": 2.71, "Ta1–Br4": 2.52, "N5–H6": 1.03}, "bader_charge_e": -1.03, "bader_charges_e": {"Ta1": 1.66, "Br2": -0.53, "Br3": -0.56, "Br4": -0.56, "N5": -1.41, "H6": 0.37}, "work_function_eV": {"clean": 4.28, "with_it": 4.89}, "d_band_centre_of_the_bonded_atoms_when_clean_eV": 0.92, "largest_move_of_a_slab_atom_Å": 0.16, "wavenumbers_cm-1": "26 30 49 56 81 104 112 120 126 139 170 193 227 374 574 712 814 3321", "structure_Å": "Ta1 0.00 0.00 1.12; Br2 2.34 -0.89 1.87; Br3 0.66 2.51 1.88; Br4 -1.06 -0.43 3.36; N5 -2.96 1.33 0.48; H6 -2.76 1.13 1.47; Ta(s) -1.84 0.48 -1.22; Ta(s) 0.16 -2.15 -0.90; Ta(s) 0.17 3.11 -0.80; N(s) 0.25 1.03 -0.78; Ta(s) 2.38 0.43 -0.50; N(s) -1.34 -1.13 0.15; Ta(s) -5.15 0.49 -0.81; Ta(s) -3.08 3.11 -0.51"}}, "doubts": ["Some of these results are doubtful; see the notes after them."], "notes_on_the_results": {"doubts": ["On a rigid slab the saddle has no imaginary mode, so its lowest one is left out of the rates."]}, "run_times": ["a search for a fragment's poses with the learned potential PET-MAD (102 atoms): 807 s on 16 vCPUs (Intel Xeon).", "a search for a step's saddles with the learned potential PET-MAD (102 atoms): 1,030 s on 16 vCPUs (AMD EPYC).", "rev-vdW-DF2 search for a saddle and its ends in our DFT code, with the learned potential PET-MAD choosing the steps (102 atoms): 1,087 s on 16 vCPUs (AMD EPYC).", "rev-vdW-DF2 relaxation of a slab in our DFT code (96 atoms): 72 s on 16 vCPUs (AMD EPYC).", "rev-vdW-DF2 single point on a slab in our DFT code, with a search for lower electronic states, 3 runs (96 to 102 atoms): 51 to 1,230 s each on 16 vCPUs (Intel Xeon).", "r²SCAN+rVV10 single point on a slab in our DFT code, with a search for lower electronic states, 2 runs (96 to 102 atoms): 228 to 514 s each on 16 vCPUs (AMD EPYC, Intel Xeon).", "optB88-vdW single point on a slab in our DFT code, with a search for lower electronic states, 2 runs (96 to 102 atoms): 78 to 185 s each on 16 vCPUs (AMD EPYC, Intel Xeon).", "RPBE single point on a slab in our DFT code, with a search for lower electronic states, 2 runs (96 to 102 atoms): 103 to 153 s each on 16 vCPUs (Intel Xeon).", "searches for saddles and their ends with a learned potential, and not DFT (102 atoms): 32 s on one shared H100.", "rev-vdW-DF2 force constants of an adsorbate by finite differences in our DFT code (102 atoms): 777 s on 16 vCPUs (AMD EPYC)."]}